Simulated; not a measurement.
{"formula": "BiCuO2", "space_group": "P6_3/mmc", "property": "point defect", "of": {"defect": "O vacancy"}, "method": {"name": "r²SCAN supercell at one k-point, searched from several starting structures in PBEsol, corrected for its size, and set against HSE06's band edges", "program": "VASP 6.6.1, with our DFT code for the band edges and the permittivity, and pydefect 0.10.1 for the correction", "known_error": "Seven anion vacancies' levels were 0.6 eV from measured ones on average; formation energies were 0.5 eV off for Schottky and Frenkel pairs, nearly all in halides, and a like calculation of neutral oxygen vacancies was 0.8 eV off."}, "notes": ["The band edges are HSE06's, by our DFT code, 1.5 eV apart. Aligned by the mean electrostatic potential, HSE06's valence-band top lies 0.67 eV below r²SCAN's, and its conduction-band bottom 0.22 eV above r²SCAN's, whose gap is 0.59 eV with the supercell's settings. These values leave out spin–orbit coupling, which narrows the ground state's gap by 0.37 eV. Unless it is said below, a deep level stays put while those edges move, so its depth changes by that edge's shift.", "The remaining notes are on the crystal's structure and ground state.", "r²SCAN binds monovalent Cu in oxides too weakly against divalent Cu and the metal, by about 0.1 eV for each Cu atom in our test against measurement. So it makes Cu₂O unstable against CuO and Cu, though the real one is stable.", "r²SCAN puts Cu's and Ag's filled d levels too high, so such a compound's gap is typically 0.8 to 1.5 eV too narrow, and can close.", "With spin–orbit coupling a gap in r²SCAN is usually too narrow, so it needn't be nearer the real one than the gap without."], "caution": "Some of these results are doubtful; see the notes after them.", "values": {"stable_charges": null, "transition_levels": null, "formation_energy_with_fermi_level_at_valence_band_top_eV": null, "formation_energy_with_fermi_level_in_mid_gap_eV": null}, "structure": {"cell": {"a": 3.721, "c": 11.479}, "sites": [["Bi", "2a", 0, 0, 0], ["Cu", "2c", "1/3", "2/3", 0.25], ["O", "4f", "1/3", "2/3", 0.0931]], "relaxed_in": "r²SCAN", "starting_structure": "a calculated one from the Alexandria database"}, "ground_state": {"method": "r²SCAN", "program": "our DFT code", "energy_above_hull_meV_per_atom": 142, "magnetic_order": "none"}, "notes_on_the_results": {"notes": ["Charges from +2 to 0 were calculated, in a supercell of 56 atoms whose images lie 9.8 Å apart. There, at one mean-value k-point, away from Γ, VASP relaxed two defect structures with PBEsol, and then, with r²SCAN, the best at each charge that the defect held. A relaxation stops, often at its first step in the second functional, once it is predicted to gain under 4 meV more in the first or 8 meV in the second, and that gain is counted. One that runs out of steps may have up to 50 meV left. The size correction (after Kumagai and Oba) uses a static permittivity of 9 to over 200 by axis.", "The defect's levels aren't settled, since at a charge of +2 and 0 the whole cell rearranged. Started from the same rearrangement, the perfect supercell falls by 1.09 eV in PBEsol, so at the search's rough settings the crystal itself isn't stable.", "These further numbers aren't settled. States at a charge of +2 and 0 aren't counted, since the whole cell rearranged. If they are counted, then by r²SCAN's own states, at +2 and 0, (+2/0) lies 0.72 eV below the conduction-band bottom. A rearranged cell's energy may include the 1.09 eV that the perfect supercell gains too. The formation energy in mid-gap is then −1.30 eV, under the conditions of growth that favour the defect most.", "The remaining notes are on the crystal's structure and ground state.", "Another structure of this formula, one from the Materials Project in space group P2_1/m, lies 92 meV per atom below the crystal."]}, "run_times": {"this_property": ["Our DFT code, r²SCAN single point (8 atoms, 72 k-points): 5 s on 4 vCPUs (AMD EPYC).", "Our DFT code, HSE06 single point with band energies (8 atoms, 147 k-points, bands at 2 k-points): 47 s on 16 vCPUs (AMD EPYC).", "Our DFT code, r²SCAN single point with band energies (8 atoms, 192 k-points, bands at 4 k-points): 6 s on 4 vCPUs (AMD EPYC).", "Our DFT code, r²SCAN DFPT Γ-point phonons, permittivity and Born charges with their ground state (8 atoms, 147 k-points, further k-points of its own for the field's response): 27 s on 16 vCPUs (AMD EPYC).", "Our DFT code, r²SCAN DFPT Γ-point phonons with their ground state (8 atoms, 576 k-points): 45 s on 16 vCPUs (AMD EPYC).", "pydefect, finite-size charge corrections, 2 runs: 3 to 4 s each on 4 vCPUs.", "Its runs, timed or not, include those on the perfect crystal, and any on an element, but not those behind its hull of competing phases."]}}